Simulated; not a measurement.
{"material": "amorphous SiO₂/largely crystalline HfO₂ with an oxide layer of 50% La and 50% W, at 10.9×10¹⁴ cations/cm²", "family": "thinner and thicker dipole layers between amorphous silica and largely crystalline hafnia", "design": {"dopant": "W", "codopant": "La", "share": 50, "cations": 12}, "added_cations_1e14_per_cm2": {"La": 5.44, "W": 5.44}, "method": "Learned potentials made this structure. NEP89 quenched the two films, and PET-MAD relaxed them, and then, with every mass set to 25 u, melted the middle of the stack at 5000 K, held it at 3200 K for 4.5 ps, cooled it to 1400 K in 9 ps and then to 100 K, and relaxed it. r²SCAN at 500 eV (PAW, Γ point, dipole correction) then relaxed it for up to 12 steps, towards 0.12 eV/Å. Atoms tagged 0 stayed where the potentials put them, and those tagged 2 moved as one body. The undoped stacks' and crystalline oxides' values were calculated beforehand in the DFT code, with the same PAW files. A threshold shift is the vacuum step of a blank, which is the same stack with a layer of HfO₂, less this stack's. The blank's layer has as many cations as this one. What HSE06 adds to the blank is taken from a blank with eight. No cell was tested for whether bonds still join the silica to the hafnia.", "check_against_measurements": "At this dose the method failed its check. With La, Al and Y, mean shifts from the blank were 0.37 V off, where predicting no shift gives 0.29, though the three came out in the measured order. From the stack with no layer, which wasn't the check's zero, they were 0.20 V off. The measured values were interpolated or scaled from other doses, and the other elements and quantities are unchecked at this one. Measured with La alone, in other stacks: −55 mV for each 10¹⁴/cm² (Suarez-Segovia et al., IEEE Electron Device Letters), and −0.35 V from a cap of unknown dose (Sato et al., VLSI Symposium 2008). No measured shift was compared for W.", "limits": "There is no silicon channel, gate metal or fixed charge, and the layer was put at the interface by hand. The potentials have no explicit long-range electrostatics. PET-MAD's energies favour large dipoles more than r²SCAN's do, so it probably exaggerates differences between layers. The slab's free faces can set its gap. The melt's height is fixed by an assumed volume for each oxide, which the added thickness mostly repeats.", "note": "This is one small glass. Its step scatters from glass to glass by 0.6 to 1.2 V, depending on the layer, so only the mean of many is a prediction. A state's shares are as the DFT code divides it among the atoms, and another division would give other shares.", "zero_of_the_shifts": "The blank only adds HfO₂ to HfO₂, which should shift nothing, yet its vacuum step lies 0.41 ± 0.05 V from that of the stack with no layer, for an unknown cause. So the zero of these shifts is unsure by about that much, and those from the blank were mostly more negative than the measured ones.", "threshold_shift_of_all_cells_V": {"mean": -0.725, "standard_error": 0.071, "cells": 125, "mean_from_the_stack_with_no_layer": -0.318}, "r2SCAN": {"vacuum_step_hafnia_less_silica_eV": -1.86, "slab_gap_eV": 1.865, "highest_filled_state_shares": {"Si": 0.02, "O": 0.94, "Hf": 0.0, "La": 0.04, "W": 0.0}, "lowest_empty_state_shares": {"Si": 0.0, "O": 0.36, "Hf": 0.05, "La": 0.0, "W": 0.59}, "threshold_shift_V": 0.597, "largest_force_left_eV_per_angstrom": 0.107, "dopants": {"La": {"effective_coordination_number": 4.88, "oxygen_bond_angstrom": 2.416, "share_of_its_oxygens_on_Si": 0.5, "share_of_its_oxygens_on_Hf": 0.07}, "W": {"effective_coordination_number": 4.65, "oxygen_bond_angstrom": 1.837, "share_of_its_oxygens_on_Si": 0.1, "share_of_its_oxygens_on_Hf": 0.48}}, "Si_O_Si_bridges": 41, "oxygens_on_one_Si": 14, "O_O_bonds": 0}, "structure_from_the_learned_potentials": {"cell_angstrom": [10.5, 10.5, 32.0], "elements": "Si Si O O Si O Si O Si Si O O O O O O Si O O Si O O Si O O O O O Si O O O O Si O O Si Si O O Si O Si Si O O Si Si O O O O O O Si O O O O O O O Si O O Si O Si Si O O Si O O O Hf Hf O Hf Hf O Hf Hf O O O O O O Hf O O O O O O O O O Hf Hf O O O Hf Hf O O O Hf O O O O Hf O Hf O O Hf Hf O Hf Hf Hf Hf O O O O O Hf O Hf O O O O O Hf O O O Hf O O O O O O La W O O O O O O O O O La O La O W La W O O O O O W W La O W O O O La O", "tags": "101011110001111000100001101100000001100111100011101010011100011000010001112212221112122122111221222121121112122221211122121121211122221121211122111111111111111111111111111111111111111", "positions_angstrom": [[6.558, 4.999, 13.821], [3.743, 7.962, 6.203], [7.023, 8.68, 12.285], [6.683, 7.696, 8.098], [6.401, 7.942, 13.608], [1.118, 7.717, 9.621], [7.378, 8.475, 10.734], [2.722, 5.658, 9.299], [7.82, 4.75, 7.256], [2.595, 2.684, 7.533], [5.491, 1.182, 6.37], [10.086, 8.22, 13.013], [3.967, 2.612, 12.488], [5.768, 4.453, 12.5], [6.725, 9.652, 9.822], [7.615, 5.301, 8.775], [2.109, 6.927, 8.513], [10.08, 1.79, 8.369], [6.629, 7.021, 10.448], [6.416, 6.373, 8.983], [4.412, 10.348, 8.332], [3.906, 3.559, 7.852], [4.159, 0.345, 6.795], [9.038, 8.541, 10.51], [3.083, 5.181, 12.354], [9.396, 4.462, 7.093], [4.925, 0.597, 10.948], [2.394, 7.19, 14.383], [6.806, 7.455, 6.486], [1.114, 6.364, 7.381], [6.284, 1.548, 8.866], [2.072, 2.208, 8.969], [2.573, 7.153, 5.351], [4.028, 4.717, 8.973], [5.128, 5.672, 8.32], [7.131, 6.488, 13.764], [10.296, 8.76, 9.478], [6.64, 1.864, 7.301], [7.368, 5.939, 6.231], [0.834, 0.236, 13.391], [5.259, 3.276, 15.725], [10.084, 6.817, 17.545], [9.927, 3.136, 11.754], [9.496, 8.738, 6.558], [3.752, 9.564, 5.903], [1.523, 3.654, 6.859], [3.395, 8.266, 13.652], [0.673, 1.428, 9.494], [4.496, 4.093, 10.36], [0.493, 5.216, 5.163], [6.641, 8.913, 14.849], [6.892, 3.44, 7.024], [6.348, 3.122, 16.953], [9.544, 8.254, 8.12], [1.056, 6.641, 5.789], [8.48, 0.302, 12.92], [8.416, 2.804, 11.278], [0.537, 10.247, 9.577], [3.296, 7.754, 7.768], [2.926, 1.389, 6.642], [8.011, 1.134, 6.903], [3.708, 3.362, 16.284], [9.327, 3.648, 14.584], [10.473, 7.84, 5.606], [5.292, 7.533, 5.871], [9.605, 1.288, 6.875], [10.063, 10.273, 6.493], [5.528, 0.236, 9.516], [0.107, 3.94, 6.155], [7.954, 8.522, 6.016], [10.096, 2.412, 5.767], [4.196, 4.12, 11.992], [8.46, 2.119, 22.732], [8.389, 9.291, 23.181], [1.933, 4.001, 25.02], [8.652, 0.5, 26.402], [0.128, 3.618, 18.918], [4.651, 7.506, 24.826], [3.406, 0.502, 26.411], [6.067, 2.252, 25.301], [5.706, 4.056, 21.172], [1.814, 9.326, 21.418], [1.818, 2.163, 21.427], [9.903, 4.004, 24.815], [0.242, 3.509, 21.016], [9.902, 0.503, 24.819], [4.702, 2.255, 26.778], [3.286, 5.799, 22.946], [4.652, 0.506, 24.823], [0.819, 5.752, 25.301], [2.774, 6.676, 18.082], [5.824, 9.294, 23.243], [5.75, 2.274, 23.089], [9.901, 7.503, 24.816], [1.932, 7.504, 25.021], [3.751, 9.743, 14.321], [9.95, 2.255, 26.775], [7.51, 9.253, 26.825], [7.509, 5.748, 26.83], [6.941, 2.312, 21.305], [6.067, 9.252, 25.303], [0.528, 5.621, 19.665], [8.556, 5.715, 22.854], [2.259, 2.252, 26.837], [9.592, 7.524, 22.772], [9.649, 0.455, 22.693], [0.208, 7.589, 21.053], [2.26, 9.253, 26.836], [0.506, 9.188, 23.117], [3.404, 7.502, 26.413], [7.181, 0.502, 25.01], [4.652, 4.01, 24.826], [1.932, 0.502, 25.023], [3.016, 0.486, 21.165], [0.819, 2.252, 25.305], [2.855, 7.486, 21.158], [7.13, 5.671, 21.406], [8.006, 7.702, 21.456], [9.951, 9.248, 26.776], [8.656, 7.498, 26.402], [9.61, 3.864, 22.667], [7.508, 2.25, 26.824], [4.358, 0.557, 22.723], [4.351, 7.522, 22.672], [0.818, 9.251, 25.304], [1.766, 5.807, 21.41], [7.182, 4.002, 25.011], [8.186, 3.984, 21.166], [5.827, 5.894, 23.03], [1.444, 3.916, 17.417], [7.178, 7.5, 25.018], [3.404, 4.002, 26.412], [9.95, 5.749, 26.773], [8.655, 3.999, 26.4], [0.516, 2.22, 23.166], [9.35, 8.759, 19.147], [4.701, 5.753, 26.787], [5.838, 0.368, 21.313], [2.258, 5.753, 26.832], [4.328, 4.043, 22.678], [0.541, 5.716, 23.024], [8.12, 6.201, 19.54], [4.703, 9.255, 26.782], [6.064, 5.75, 25.309], [10.497, 4.618, 11.525], [7.171, 2.239, 19.303], [3.242, 2.279, 22.923], [10.246, 4.949, 14.844], [2.795, 4.066, 21.203], [1.851, 9.265, 19.311], [2.951, 0.531, 12.417], [2.662, 2.28, 17.524], [8.2, 0.052, 21.094], [5.539, 4.733, 15.061], [1.886, 2.278, 19.259], [9.75, 1.829, 18.46], [2.689, 8.607, 12.219], [0.487, 0.471, 21.214], [4.118, 1.356, 17.869], [1.604, 8.668, 16.644], [8.865, 4.094, 18.133], [6.729, 1.931, 12.357], [9.564, 9.708, 15.391], [10.143, 10.29, 17.502], [3.281, 9.26, 22.937], [7.972, 2.48, 17.652], [5.564, 10.421, 16.032], [9.821, 9.859, 13.64], [7.814, 3.974, 13.937], [10.01, 2.781, 13.376], [4.37, 9.018, 17.567], [1.67, 1.136, 16.663], [8.946, 2.758, 15.891], [9.686, 7.011, 19.249], [7.007, 9.302, 21.772], [1.342, 5.961, 16.057], [7.798, 0.71, 17.144], [2.745, 8.428, 17.961], [0.438, 1.996, 10.979], [5.552, 1.99, 14.78], [5.682, 8.048, 21.12], [1.226, 6.428, 12.172], [4.846, 7.544, 13.412]]}, "structure_after_r2SCAN": {"cell_angstrom": [10.5, 10.5, 32.0], "elements": "Si Si O O Si O Si O Si Si O O O O O O Si O O Si O O Si O O O O O Si O O O O Si O O Si Si O O Si O Si Si O O Si Si O O O O O O Si O O O O O O O Si O O Si O Si Si O O Si O O O Hf Hf O Hf Hf O Hf Hf O O O O O O Hf O O O O O O O O O Hf Hf O O O Hf Hf O O O Hf O O O O Hf O Hf O O Hf Hf O Hf Hf Hf Hf O O O O O Hf O Hf O O O O O Hf O O O Hf O O O O O O La W O O O O O O O O O La O La O W La W O O O O O W W La O W O O O La O", "tags": "101011110001111000100001101100000001100111100011101010011100011000010001112212221112122122111221222121121112122221211122121121211122221121211122111111111111111111111111111111111111111", "positions_angstrom": [[6.813, 5.095, 13.696], [3.743, 7.962, 6.203], [7.043, 8.812, 12.213], [6.683, 7.696, 8.098], [6.562, 8.01, 13.549], [1.131, 7.721, 9.615], [7.393, 8.496, 10.679], [2.724, 5.657, 9.3], [7.82, 4.75, 7.256], [2.595, 2.684, 7.533], [5.491, 1.182, 6.37], [10.232, 8.289, 12.925], [4.237, 2.652, 12.538], [5.97, 4.53, 12.415], [6.757, 9.658, 9.741], [7.615, 5.301, 8.775], [2.109, 6.927, 8.513], [10.08, 1.79, 8.369], [6.637, 7.041, 10.444], [6.416, 6.373, 8.983], [4.412, 10.348, 8.332], [3.906, 3.559, 7.852], [4.159, 0.345, 6.795], [9.048, 8.552, 10.493], [3.24, 5.186, 12.412], [9.396, 4.462, 7.093], [4.982, 0.584, 10.942], [2.563, 7.302, 14.337], [6.806, 7.455, 6.486], [1.114, 6.364, 7.381], [6.284, 1.548, 8.866], [2.072, 2.208, 8.969], [2.573, 7.153, 5.351], [4.028, 4.717, 8.973], [5.128, 5.672, 8.32], [7.361, 6.591, 13.604], [10.306, 8.753, 9.47], [6.64, 1.864, 7.301], [7.368, 5.939, 6.231], [0.958, 0.282, 13.446], [5.624, 3.399, 15.696], [10.376, 6.966, 17.479], [10.081, 3.155, 11.711], [9.496, 8.738, 6.558], [3.752, 9.564, 5.903], [1.523, 3.654, 6.859], [3.592, 8.351, 13.607], [0.689, 1.405, 9.473], [4.534, 4.1, 10.354], [0.493, 5.216, 5.163], [6.877, 8.95, 14.796], [6.892, 3.44, 7.024], [6.712, 3.325, 16.928], [9.544, 8.254, 8.12], [1.056, 6.641, 5.789], [8.602, 0.355, 13.008], [8.561, 2.827, 11.27], [0.545, 10.234, 9.542], [3.296, 7.754, 7.768], [2.926, 1.389, 6.642], [8.011, 1.134, 6.903], [4.079, 3.475, 16.269], [9.6, 3.808, 14.481], [10.473, 7.84, 5.606], [5.292, 7.533, 5.871], [9.605, 1.288, 6.875], [10.063, 10.273, 6.493], [5.544, 0.228, 9.496], [0.107, 3.94, 6.155], [7.954, 8.522, 6.016], [10.096, 2.412, 5.767], [4.372, 4.161, 12.002], [8.827, 2.311, 22.648], [8.738, 9.512, 23.155], [2.29, 4.21, 24.963], [9.01, 0.708, 26.345], [0.485, 3.77, 18.863], [5.008, 7.714, 24.77], [3.763, 0.711, 26.354], [6.424, 2.46, 25.244], [6.067, 4.276, 21.112], [2.194, 9.53, 21.363], [2.2, 2.369, 21.368], [10.261, 4.213, 24.759], [0.604, 3.69, 20.969], [10.26, 0.711, 24.763], [5.059, 2.464, 26.721], [3.645, 6.014, 22.899], [5.009, 0.714, 24.767], [1.177, 5.961, 25.245], [3.092, 6.804, 18.075], [6.198, 9.484, 23.188], [6.109, 2.501, 23.044], [10.258, 7.712, 24.76], [2.289, 7.712, 24.964], [3.987, 9.817, 14.274], [10.307, 2.463, 26.719], [7.867, 9.462, 26.768], [7.867, 5.956, 26.774], [7.299, 2.554, 21.229], [6.424, 9.461, 25.247], [0.868, 5.796, 19.622], [8.921, 5.916, 22.802], [2.617, 2.461, 26.78], [9.975, 7.711, 22.716], [10.026, 0.663, 22.628], [0.602, 7.762, 21.015], [2.618, 9.461, 26.779], [0.868, 9.389, 23.063], [3.762, 7.711, 26.356], [7.539, 0.71, 24.953], [5.009, 4.218, 24.769], [2.289, 0.711, 24.966], [3.404, 0.689, 21.12], [1.176, 2.46, 25.248], [3.252, 7.688, 21.101], [7.498, 5.888, 21.343], [8.408, 7.908, 21.418], [10.308, 9.457, 26.719], [9.013, 7.707, 26.346], [9.973, 4.062, 22.603], [7.866, 2.458, 26.768], [4.736, 0.766, 22.663], [4.73, 7.73, 22.605], [1.176, 9.46, 25.248], [2.139, 6.027, 21.351], [7.539, 4.211, 24.954], [8.552, 4.201, 21.118], [6.188, 6.101, 22.983], [1.781, 4.052, 17.367], [7.536, 7.708, 24.961], [3.762, 4.21, 26.355], [10.308, 5.958, 26.716], [9.012, 4.208, 26.344], [0.878, 2.421, 23.123], [9.774, 8.936, 19.112], [5.059, 5.961, 26.731], [6.241, 0.58, 21.289], [2.616, 5.961, 26.775], [4.69, 4.258, 22.618], [0.912, 5.922, 22.972], [8.458, 6.411, 19.498], [5.061, 9.463, 26.725], [6.422, 5.958, 25.252], [10.666, 4.618, 11.418], [7.552, 2.421, 19.264], [3.613, 2.489, 22.871], [10.556, 5.104, 14.667], [3.166, 4.282, 21.155], [2.225, 9.433, 19.276], [3.075, 0.604, 12.421], [3.034, 2.413, 17.49], [8.622, 0.194, 21.016], [5.847, 4.836, 14.98], [2.273, 2.464, 19.239], [10.121, 1.993, 18.377], [2.888, 8.693, 12.184], [0.878, 0.676, 21.173], [4.454, 1.457, 17.862], [1.982, 8.824, 16.605], [9.22, 4.27, 18.122], [6.862, 1.946, 12.317], [9.764, 9.645, 15.42], [10.5, 10.431, 17.418], [3.653, 9.463, 22.886], [8.345, 2.66, 17.586], [5.914, 10.498, 15.999], [9.958, 9.88, 13.658], [8.094, 4.113, 13.839], [10.248, 2.852, 13.331], [4.74, 9.11, 17.549], [2.03, 1.279, 16.624], [9.263, 2.978, 15.846], [10.044, 7.179, 19.189], [7.405, 9.503, 21.717], [1.622, 6.079, 16.011], [8.141, 0.89, 17.095], [3.102, 8.556, 17.931], [0.52, 1.954, 10.973], [5.916, 2.085, 14.793], [6.073, 8.248, 21.066], [1.347, 6.415, 12.183], [5.014, 7.562, 13.443]]}, "run_times": ["melt and quench of 2 cells with the learned potential PET-MAD, 64 runs (183 atoms): 2,870 to 6,989 s each on 4 vCPUs (AMD EPYC, Intel Xeon).", "r²SCAN relaxation, 127 runs (183 atoms): 169 to 1,057 s each on 16 vCPUs (AMD EPYC, Intel Xeon).", "HSE06 single point, 3 runs (183 atoms): 567 to 1,254 s each on 16 vCPUs (AMD EPYC, Intel Xeon)."]}